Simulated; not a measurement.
{"title": "Zn(C₂H₅)₂(g) → ZnC₂H₅* + C₂H₅*, at two top atoms that face each other across a trough (bare Ga and bare As) on GaAs(110)", "sort": "dissociative adsorption", "process": "epitaxy on GaAs from the vapour, or its doping, pretreatment or contamination", "equation": "Zn(C₂H₅)₂(g) → ZnC₂H₅* + C₂H₅*", "surface": "GaAs(110): unreconstructed, and the face of cleavage rather than the usual one of growth. It is clean. The site is two top atoms that face each other across a trough (Ga and As), which are bare. In the equation, * marks a group on the surface.", "molecules": ["diethylzinc"], "series": [{"series": "dissociative adsorption, as the reaction changes (crystal: GaAs; face: (110); cover of the other sites: none; at two top atoms that face each other across a trough (bare Ga and bare As))", "what_changes": "the reaction", "here": "Zn(C₂H₅)₂(g) → ZnC₂H₅* + C₂H₅*"}, {"series": "dissociative adsorption, as the site changes (reaction: Zn(C₂H₅)₂(g) → ZnC₂H₅* + C₂H₅*; crystal: GaAs; face: (110); cover of the other sites: none)", "what_changes": "the site", "here": "at two top atoms that face each other across a trough (bare Ga and bare As)"}, {"series": "dissociative adsorption, as the crystal changes (reaction: Zn(C₂H₅)₂(g) → ZnC₂H₅* + C₂H₅*; face: (110); cover of the other sites: none; site: two top atoms that face each other across a trough)", "what_changes": "the crystal", "here": "GaAs, at two top atoms that face each other across a trough (bare Ga and bare As)"}], "method": {"slab": "The slab has 5 atomic layers, and was built at the bulk's r²SCAN+rVV10 lattice constants. Its lowest layer is held, as is the underside's ending of H. The top's reconstruction and cover were chosen, and weren't tested against others. For this record DFT relaxed all but the 24 held atoms of the slab's 72 (Ga₃₀As₃₀H₁₂), in a periodic cell of 11.98 by 11.30 Å at 90° (1.35 nm²) that is 27.5 Å high.", "dft": "Plane-wave PAW DFT in our DFT code, with a cutoff of 510 eV (around which the plane waves fade out), a 2×2 mesh of k-points shifted from Γ by 0.5 and 0.5 of a step, Gaussian smearing of 0.02 eV and a dipole correction. Each gas is one molecule in a box, at the same cutoff. Structures were converged on r²SCAN+rVV10's own forces, to 0.03 eV/Å unless a doubt says otherwise, by our optimiser, in which a learned potential only chooses the next point. Each energy is then a single point with a search for lower electronic states, magnetic ones included. The values in HSE06-D3(BJ), rev-vdW-DF2, RPBE and ωB97M-V are such single points on r²SCAN+rVV10's structures, and not those methods' own minima or saddles. RPBE has no dispersion term, so can put a state that dispersion binds, as it does a large adsorbed molecule, far too high.", "search": "Paths were searched with the potential PET-MAD (PET-MAD-S 1.6, learned from r²SCAN without spin), with D3(BJ) added. From 2 choices of reacting atoms it relaxed 109 poses with the bonds half made, tried to climb from 16 of them to saddles, and drove the bonds from 10 other starts, and found 19 paths, repeats included. The choices were of these sorts: ZnC₂H₅ goes to the Ga atom and C₂H₅ to the As atom; ZnC₂H₅ goes to the As atom and C₂H₅ to the Ga atom. 3 of the lowest paths were then tried in DFT. The record gives one that runs downhill from the gas if there is one, and otherwise the lowest, preferring those without side reactions. Each saddle has a negative curvature in DFT, and was followed down on both sides. A lower path, or another reaction altogether, may exist. Any barrier between the gas and the path's start wasn't searched for in DFT.", "zero_point_terms": "They are harmonic, from the vibrations of 19 atoms at and around the reacting bonds, with all the others held. Each is for r²SCAN+rVV10's own states, and needn't suit a method whose value is between others. None is given for a value whose free molecule isn't wholly among those atoms.", "warnings": "The optimiser's points go through the program's interface for dynamics, which can warn of a trajectory's energy whenever the search jumps to an unrelated structure. A real change of electronic state at a given structure shows against its single point, and is then listed as a doubt."}, "known_errors": ["This sort of step missed our check against measurements. Against 3 measured activation energies of hydrides' and HCl's sticking on Si(001) and Ge(001), with zero-point terms added and the lowest of our mechanisms for each, r²SCAN+rVV10 was off by 0.33 eV on average (98% of their mean size), and too low in each. On the same structures the error was 0.26 eV (77%) in HSE06-D3(BJ), 0.21 eV (62%) in rev-vdW-DF2, 0.19 eV (57%) in RPBE. An apparent activation energy of sticking is only a rough measure of the saddle's energy from the gas.", "In 94 random steps of this kind, a second search with two to four times the tries found a path more than 0.1 eV lower, or one with no barrier, in 6, where barriers averaged 1.0 eV. Six slower ones hadn't ended, and neither search can find a mechanism that wasn't among its routes.", "On our structures, mostly of non-metals, VASP's single points repeated 133 of r²SCAN+rVV10's barriers to 0.008 eV on average (1% of their mean size), and 159 reaction energies to 0.012 eV (1%). A finer k-mesh moved such values by under 0.01 eV on average (under 1%), and by 0.17 eV at most.", "Energies are electronic ones, extrapolated to no smearing, with no zero-point, thermal or entropy terms and no spin–orbit coupling. They hold for this slab and coverage, and the slab's size wasn't varied for this case."], "reacting_bonds": {"site_and_mechanism": "ZnC₂H₅ goes to the As atom and C₂H₅ to the Ga atom", "bonds_to_form": ["Zn73–As8", "C74–Ga5"], "bonds_to_break": ["Zn73–C74"]}, "outcome": "One saddle was found on the path.", "values": [{"quantity": "barrier", "definition": "The energy of the saddle less that of the path's start.", "eV": {"r²SCAN+rVV10": 0.06, "HSE06-D3(BJ)": 0.06, "rev-vdW-DF2": 0.1, "RPBE": 0.1, "ωB97M-V": 0.12}, "agreement": "The slab's 4 methods with dispersion span 0.06 eV.", "zero_point_term_to_add_eV": {"r²SCAN+rVV10": -0.03}}, {"quantity": "saddle's energy from the gas", "definition": "The energy of the saddle less that of the reactants apart. It's negative where the saddle lies below the gas's level.", "eV": {"r²SCAN+rVV10": -0.94, "HSE06-D3(BJ)": -1.08, "rev-vdW-DF2": -0.61, "RPBE": 0.45, "ωB97M-V": -0.86}, "agreement": "The slab's 4 methods with dispersion agree on the sign, and span 0.47 eV, or 50% of r²SCAN+rVV10's value. RPBE, without dispersion, has the opposite sign to r²SCAN+rVV10."}, {"quantity": "reverse barrier", "definition": "The energy of the saddle less that of the path's end.", "eV": {"r²SCAN+rVV10": 0.22, "HSE06-D3(BJ)": 0.22, "rev-vdW-DF2": 0.22, "RPBE": 0.39, "ωB97M-V": 0.25}, "agreement": "The slab's 4 methods with dispersion span 0.03 eV, or 14% of r²SCAN+rVV10's value.", "zero_point_term_to_add_eV": {"r²SCAN+rVV10": -0.04}}, {"quantity": "largest rise", "definition": "Each method's own largest rise from one state to a later one, between the reactants and the products, among the states that it calculated. In r²SCAN+rVV10 it's from the path's start to the saddle.", "eV": {"r²SCAN+rVV10": 0.06, "HSE06-D3(BJ)": 0.06, "rev-vdW-DF2": 0.1, "RPBE": 0.45, "ωB97M-V": 0.12}, "agreement": "The slab's 4 methods with dispersion span 0.06 eV.", "zero_point_term_to_add_eV": {"r²SCAN+rVV10": -0.03}}, {"quantity": "adsorption energy", "definition": "The energy of the path's start less that of the reactants apart. It's negative where the gas binds, before it reacts. Only places near the reacting sites were searched.", "eV": {"r²SCAN+rVV10": -1.0, "HSE06-D3(BJ)": -1.14, "rev-vdW-DF2": -0.71, "RPBE": 0.35, "ωB97M-V": -0.97}, "agreement": "The slab's 4 methods with dispersion agree on the sign, and span 0.43 eV, or 43% of r²SCAN+rVV10's value. RPBE, without dispersion, has the opposite sign to r²SCAN+rVV10."}, {"quantity": "reaction energy", "definition": "The energy of the path's end less that of the reactants apart. It's negative where the step releases energy. The product is the minimum in which this path ends, and may not be the lowest.", "eV": {"r²SCAN+rVV10": -1.16, "HSE06-D3(BJ)": -1.29, "rev-vdW-DF2": -0.83, "RPBE": 0.06, "ωB97M-V": -1.11}, "agreement": "The slab's 4 methods with dispersion agree on the sign, and span 0.46 eV, or 40% of r²SCAN+rVV10's value. RPBE, without dispersion, has the opposite sign to r²SCAN+rVV10."}, {"quantity": "reaction energy to the lowest product found", "definition": "The same equation's energy, to the lowest product of a separate search over sites and conformers, which a learned potential proposed and DFT relaxed. No path to that product was calculated. This case's series take this value. Its route or site, before it relaxed: ZnC₂H₅ goes to the As atom and C₂H₅ to the Ga atom. In it Ga5 is bonded to C74, As3, As2 and As17; As8 is bonded to Zn73, Ga10, Ga11 and Ga20; Zn73 is bonded to C81 and As8; C74 is bonded to H79, H80, C75 and Ga5.", "eV": {"r²SCAN+rVV10": -1.3, "HSE06-D3(BJ)": -1.5, "rev-vdW-DF2": -1.01, "RPBE": 0.08, "ωB97M-V": -1.33}, "agreement": "The slab's 4 methods with dispersion agree on the sign, and span 0.49 eV, or 38% of r²SCAN+rVV10's value. RPBE, without dispersion, has the opposite sign to r²SCAN+rVV10."}], "rate_constants": {"about": "log₁₀ of rates in s⁻¹ over one saddle at one site, by harmonic transition-state theory. Each takes its method's energies, and r²SCAN+rVV10's quantum vibrations of the atoms that the zero-point terms cover, with those under 50 cm⁻¹ raised to that. The spread is that of the methods with dispersion. It isn't the whole error, since tunnelling, other paths, anharmonic motion and the other atoms' entropy are left out. None is given where a barrier is too low for the theory, or from a molecule that the method binds by under 3kT. They haven't been checked against measurements, and aren't rates of growth or etching.", "tables": [{"of": "From the path's start over the saddle. The molecule can desorb instead, so this doesn't rank gases by how readily they react.", "rates": [{"celsius": 400, "log10_per_second": {"r²SCAN+rVV10": null, "HSE06-D3(BJ)": null, "rev-vdW-DF2": 12.2, "RPBE": null, "ωB97M-V": 12.1}}, {"celsius": 550, "log10_per_second": {"r²SCAN+rVV10": null, "HSE06-D3(BJ)": null, "rev-vdW-DF2": null, "RPBE": null, "ωB97M-V": 12.2}}, {"celsius": 700, "log10_per_second": {"r²SCAN+rVV10": null, "HSE06-D3(BJ)": null, "rev-vdW-DF2": null, "RPBE": null, "ωB97M-V": 12.4}}]}, {"of": "Backwards from the path's end over the saddle.", "rates": [{"celsius": 400, "log10_per_second": {"r²SCAN+rVV10": 11.7, "HSE06-D3(BJ)": 11.8, "rev-vdW-DF2": 11.7, "RPBE": 10.5, "ωB97M-V": 11.5}, "spread_in_decades": 0.3}, {"celsius": 550, "log10_per_second": {"r²SCAN+rVV10": 12.0, "HSE06-D3(BJ)": 12.0, "rev-vdW-DF2": 12.0, "RPBE": 11.0, "ωB97M-V": 11.8}, "spread_in_decades": 0.2}, {"celsius": 700, "log10_per_second": {"r²SCAN+rVV10": 12.2, "HSE06-D3(BJ)": 12.3, "rev-vdW-DF2": 12.2, "RPBE": 11.4, "ωB97M-V": 12.1}, "spread_in_decades": 0.2}]}]}, "states": {"about": "All of these are r²SCAN+rVV10's, unless a key names another method. An atom's number is its place in the cell, and a bonded neighbour is any atom within about 1.3 times the sum of the covalent radii, which at a saddle can be a mere contact. Energies count from the surface before the step, with any arriving gas far away. An imaginary wavenumber is from DFT's curvature along a direction that the optimiser's model gave, so its size is a lower limit. A slab's gap and edges are those of the whole thin slab at its k-points, surface states and underside included, so they aren't the material's own. Those points omit Γ, so they can overstate even the slab's gap, and serve only to compare states. Where a molecule has no bound empty level, its LUMO is a state of its box. The dipole is the whole cell's, and is positive where its positive end is on top.", "in_order": [{"state": "the surface before the step", "is": "a minimum", "bonded_neighbours_Å": {"Ga5": "As17 2.41, As2 2.42, As3 2.42", "As8": "Ga11 2.42, Ga10 2.42, Ga20 2.47"}, "bader_charges_e": {"Ga5": 0.68, "As8": -0.63}, "gap_eV": {"r²SCAN+rVV10": 1.73, "HSE06-D3(BJ)": 2.11}, "band_edges_from_the_vacuum_eV": {"r²SCAN+rVV10": {"highest_filled": -5.48, "lowest_empty": -3.75}, "HSE06-D3(BJ)": {"highest_filled": -5.66, "lowest_empty": -3.54}}, "dipole_e_Å": -0.12}, {"state": "the arriving gas", "is": "a molecule of ZnC₄H₁₀", "lengths_Å": {"Zn73–C74": 1.93}, "bonded_neighbours_Å": {"Zn73": "C81 1.93, C74 1.93", "C74": "H80 1.10, H79 1.10, C75 1.53, Zn73 1.93"}, "bader_charges_e": {"Zn73": 0.78, "C74": -0.31}, "homo_lumo_gap_eV": {"r²SCAN+rVV10": 5.11, "HSE06-D3(BJ)": 5.47}}, {"state": "the path's start", "is": "a minimum", "energy_eV": -1.0, "lengths_Å": {"Zn73–As8": 2.93, "C74–Ga5": 2.56, "Zn73–C74": 1.99}, "bonded_neighbours_Å": {"Ga5": "As17 2.44, As2 2.45, As3 2.45", "As8": "Ga10 2.42, Ga11 2.42, Ga20 2.47, Zn73 2.93", "Zn73": "C81 1.96, C74 1.99, As8 2.93, As9 3.01", "C74": "H79 1.10, H80 1.10, C75 1.53, Zn73 1.99"}, "bader_charges_e": {"Ga5": 0.77, "As8": -0.7, "Zn73": 0.79, "C74": -0.37, "sum over the atoms from the gas": -0.01}, "gap_eV": {"r²SCAN+rVV10": 1.78, "HSE06-D3(BJ)": 2.17}, "dipole_e_Å": 0.1, "other_bonds_since_the_reactants": "As9–Zn73 formed"}, {"state": "the saddle", "is": "a saddle", "energy_eV": -0.94, "lengths_Å": {"Zn73–As8": 2.76, "C74–Ga5": 2.24, "Zn73–C74": 2.09}, "angles_deg": {"C74–Zn73–As8": 100, "Zn73–C74–Ga5": 144}, "imaginary_wavenumber_per_cm": 275, "bonded_neighbours_Å": {"Ga5": "C74 2.24, As17 2.46, As2 2.46, As3 2.46", "As8": "Ga11 2.42, Ga10 2.43, Ga20 2.48, Zn73 2.76", "Zn73": "C81 1.96, C74 2.09, As8 2.76", "C74": "H79 1.09, H80 1.09, C75 1.52, Zn73 2.09, Ga5 2.24"}, "bader_charges_e": {"Ga5": 0.82, "As8": -0.75, "Zn73": 0.8, "C74": -0.51, "sum over the atoms from the gas": 0.07}, "gap_eV": {"r²SCAN+rVV10": 1.75, "HSE06-D3(BJ)": 2.14}, "dipole_e_Å": 0.17}, {"state": "the path's end", "is": "a minimum", "energy_eV": -1.16, "lengths_Å": {"Zn73–As8": 2.39, "C74–Ga5": 2.02, "Zn73–C74": 2.57}, "bonded_neighbours_Å": {"Ga5": "C74 2.02, As3 2.48, As2 2.48, As17 2.48", "As8": "Zn73 2.39, Ga11 2.44, Ga10 2.45, Ga20 2.50", "Zn73": "C81 1.94, As8 2.39", "C74": "H80 1.10, H79 1.11, C75 1.52, Ga5 2.02"}, "bader_charges_e": {"Ga5": 0.88, "As8": -0.81, "Zn73": 0.75, "C74": -0.36, "sum over the atoms from the gas": 0.01}, "gap_eV": {"r²SCAN+rVV10": 1.68, "HSE06-D3(BJ)": 2.08}, "dipole_e_Å": 0.12}]}, "structures": {"about": "Positions in Å of the reacting groups and the atoms that hold them, with the vacuum along +z. The slab is periodic in its plane, so two bonded atoms may be printed a cell apart. The minima and saddles are r²SCAN+rVV10's.", "the path's start": "As2 3.99 1.13 15.50; As3 7.99 1.14 15.51; Ga5 5.99 2.46 15.03; As8 4.00 6.83 15.42; As9 7.98 6.83 15.43; Ga10 1.97 8.01 14.82; Ga11 6.00 8.07 14.81; As17 5.99 4.14 13.26; Ga20 4.01 5.57 13.30; Zn73 5.92 6.01 17.47; C74 5.94 4.07 17.02; C75 6.01 3.13 18.22; H76 6.93 3.30 18.79; H77 5.17 3.30 18.90; H78 5.99 2.07 17.95; H79 5.01 3.98 16.44; H80 6.83 4.03 16.38; C81 6.01 7.66 18.51; C82 5.77 8.99 17.79; H83 5.93 9.86 18.44; H84 6.47 9.14 16.95; H85 4.76 9.06 17.39; H86 5.29 7.56 19.33; H87 7.00 7.67 18.98", "the saddle": "As2 3.99 1.12 15.51; As3 7.98 1.14 15.52; Ga5 5.98 2.53 15.16; As8 4.02 6.86 15.39; As9 7.97 6.84 15.43; Ga10 1.96 8.02 14.83; Ga11 6.01 8.09 14.76; As17 5.99 4.10 13.27; Ga20 4.03 5.55 13.28; Zn73 5.78 6.01 17.34; C74 5.89 3.98 16.86; C75 6.11 3.17 18.13; H76 7.17 3.14 18.37; H77 5.58 3.58 18.99; H78 5.78 2.13 18.03; H79 4.89 4.09 16.45; H80 6.74 4.33 16.27; C81 5.91 7.50 18.61; C82 5.80 8.89 17.99; H83 5.90 9.68 18.74; H84 6.60 9.07 17.26; H85 4.84 9.04 17.49; H86 5.11 7.36 19.36; H87 6.86 7.38 19.14", "the path's end": "As2 3.99 1.08 15.49; As3 7.96 1.14 15.52; Ga5 5.96 2.58 15.31; As8 4.03 6.98 15.23; As9 7.98 6.85 15.48; Ga10 1.87 8.08 14.82; Ga11 6.11 8.14 14.72; As17 6.01 4.06 13.32; Ga20 4.05 5.48 13.23; Zn73 4.98 6.24 17.30; C74 5.75 3.83 16.88; C75 5.98 3.18 18.24; H76 7.02 2.84 18.33; H77 5.79 3.85 19.08; H78 5.34 2.30 18.36; H79 4.70 4.15 16.75; H80 6.44 4.66 16.69; C81 5.62 6.79 19.05; C82 5.94 8.29 19.08; H83 6.31 8.60 20.06; H84 6.70 8.56 18.35; H85 5.05 8.90 18.86; H86 4.88 6.53 19.80; H87 6.52 6.20 19.27"}, "run_times": ["relaxations with the learned potential PET-MAD and D3(BJ) (72 atoms): 32 s on 8 vCPUs (AMD EPYC).", "search for the step's paths with the learned potential PET-MAD and D3(BJ) (87 atoms): 1,376 s on 16 vCPUs (AMD EPYC).", "r²SCAN+rVV10 relaxation in our DFT code, with the learned potential PET-MAD choosing the steps, 7 runs (72 to 87 atoms): 72 to 274 s each on 16 vCPUs (AMD EPYC, Intel Xeon).", "r²SCAN+rVV10 single point in our DFT code, with a search for lower electronic states, 10 runs (72 to 87 atoms): 131 to 774 s each on 16 vCPUs (AMD EPYC, Intel Xeon).", "r²SCAN+rVV10 relaxation of a molecule in our DFT code, with the learned potential PET-MAD choosing the steps (15 atoms): 31 s on 8 vCPUs (AMD EPYC).", "r²SCAN+rVV10 single point of a molecule in our DFT code, with a search for lower electronic states (15 atoms): 25 s on 8 vCPUs (AMD EPYC).", "r²SCAN+rVV10 search for saddles and their ends in our DFT code, with the learned potential PET-MAD choosing the steps (87 atoms): 2,841 s on 16 vCPUs (Intel Xeon).", "search for the lowest product with the learned potential PET-MAD and D3(BJ) (87 atoms): 208 s on 16 vCPUs (Intel Xeon).", "rev-vdW-DF2 single point in our DFT code, with a search for lower electronic states, 2 runs (72 to 87 atoms): 117 to 242 s each on 16 vCPUs (AMD EPYC, AMD EPYC 9755).", "RPBE single point in our DFT code, with a search for lower electronic states, 2 runs (72 to 87 atoms): 86 to 109 s each on 16 vCPUs (AMD EPYC).", "HSE06-D3(BJ) single point in our DFT code, with a search for lower electronic states (87 atoms): 28 s on one H100.", "ωB97M-V single point in our DFT code, with a search for lower electronic states (87 atoms): 69 s on one H100.", "rev-vdW-DF2 single point of a molecule in our DFT code, with a search for lower electronic states (15 atoms): 20 s on 8 vCPUs (AMD EPYC).", "RPBE single point of a molecule in our DFT code, with a search for lower electronic states (15 atoms): 10 s on 8 vCPUs (AMD EPYC).", "HSE06-D3(BJ) single point of a molecule in our DFT code, with a search for lower electronic states (15 atoms): 30 s on 8 vCPUs (AMD EPYC).", "ωB97M-V single point of a molecule in our DFT code, with a search for lower electronic states (15 atoms): 63 s on 8 vCPUs (AMD EPYC).", "HSE06-D3(BJ) single point in our DFT code, with a search for lower electronic states (72 atoms): 21 s on one H200.", "ωB97M-V single point in our DFT code, with a search for lower electronic states (72 atoms): 57 s on one H200.", "rev-vdW-DF2 single points on 3 structures in our DFT code, with a search for lower electronic states (87 atoms): 309 s on 16 vCPUs (AMD EPYC).", "RPBE single points on 3 structures in our DFT code, with a search for lower electronic states (87 atoms): 811 s on 16 vCPUs (Intel Xeon).", "HSE06-D3(BJ) single points on 3 structures in our DFT code, with a search for lower electronic states (87 atoms): 4,803 s on 16 vCPUs (Intel Xeon Platinum 8488C).", "ωB97M-V single points on 3 structures in our DFT code, with a search for lower electronic states (87 atoms): 198 s on one H100.", "r²SCAN+rVV10 force constants by finite differences in our DFT code, 4 runs (72 to 87 atoms): 1,142 to 3,718 s each on 16 vCPUs (AMD EPYC, Intel Xeon, Intel Xeon 6975P-C).", "r²SCAN+rVV10 force constants by finite differences in our DFT code (15 atoms): 206 s on 8 vCPUs (AMD EPYC)."]}